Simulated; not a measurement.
{"formula": "Pd8Se", "space_group": "P-62m", "property": "orbital make-up of the electronic states", "method": {"name": "r²SCAN, with Löwdin's projections of the states", "program": "our DFT code", "known_error": "In our tests on 61 crystals, our DFT code and VASP agreed within 0.05 eV on a centre and 1 point on a share nine times in ten, but another choice of orbitals often changes a share by 10 to 60% of itself, and typically moves a centre by 0.1 eV, or by 0.3 for an early metal's d and 0.7 for a metal's p."}, "notes": ["Our DFT code projects the states on free atoms' orbitals, made orthogonal by Löwdin's method, and our own script averages over energy, so counts and shares are approximate.", "A shell's centre is the mean energy of the middle 80% of its filled states, over all its element's atoms, and its marks are the means around their 10% and 90% points. Its count includes its share of the bonds, so a formally empty shell has one too.", "Energies are from the Fermi level, and states are counted down to −12 eV, or −17 for Se 4p. A shell may have gaps between its marks, so its centre is a mean and needn't be a level. Weight in a distant band can pull a mark far out, and the centre too.", "Densities of states are of both spins, and are converged to about 5%, except beside narrow peaks and in dips. Those at the Fermi level are averaged over about 0.1 eV, so beside a steep edge they take in its tail.", "The rest of the states lies in shells that aren't named, such as most elements' outer s, or in no orbital, as between the atoms. Most metals' empty p shells aren't projected on, so their neighbours' counts and shares take in part of that weight.", "These states are calculated without spin–orbit coupling, which would split Se 4p."], "caution": "The crystal's structure or ground state is in some doubt; see the notes after the results.", "values": {"filled_shells": {"Pd 4d": {"electrons_per_atom": 9.3, "centre_eV": -2.41, "lower_mark_eV": -4.4, "upper_mark_eV": -0.5}, "Se 4p": {"electrons_per_atom": 4.0, "centre_eV": -5.72, "lower_mark_eV": -7.5, "upper_mark_eV": -1.5}}, "states_at_the_fermi_level_per_eV_per_atom": 1.11, "mean_states_per_eV_per_atom_in_ranges_from_the_fermi_level": {"−1.5 to 0 eV": 1.76, "−0.3 to 0 eV": 1.86, "0 to 0.3 eV": 0.79, "0 to 1.5 eV": 0.44}, "shares_at_the_fermi_level_percent": {"Pd 4d": 91, "Se 4p": 3, "the rest": 6}, "states_at_the_fermi_level_per_eV_per_atom_of_its_element": {"Pd 4d": 1.13, "Se 4p": 0.35}}, "structure": {"cell": {"a": 7.498, "c": 2.839}, "sites": [["Pd", "2c", "1/3", "2/3", 0], ["Pd", "3f", 0.2895, 0, 0], ["Pd", "3g", 0.6314, 0, 0.5], ["Se", "1b", 0, 0, 0.5]], "relaxed_in": "r²SCAN", "starting_structure": "a calculated one from the Open Quantum Materials Database"}, "ground_state": {"method": "r²SCAN", "program": "our DFT code", "energy_above_hull_meV_per_atom": 122, "magnetic_order": "ferromagnetic"}, "notes_on_the_results": {"notes": ["Within 1.5 eV of the Fermi level the density of states, per eV and atom and averaged over about 0.1 eV, is highest (2.09) at −0.25 eV. Within 1.5 eV of the Fermi level it is lowest (0.18) at +1.00 eV.", "The remaining notes are on the crystal's structure and ground state.", "DFT often gives a metal weak moments that the real one lacks, so this one's may not be real."]}, "run_times": {"this_property": ["Our DFT code, r²SCAN single point with density of states (9 atoms, 432 k-points, 2,300-point k-mesh for the density of states, spin-polarised): 56 s on 16 vCPUs (AMD EPYC)."]}}